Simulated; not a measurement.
{"formula": "Rb2PuZrSe4", "space_group": "P2/m", "property": "orbital make-up of the electronic states", "method": {"name": "r²SCAN+rVV10, with Löwdin's projections of the states", "program": "our DFT code", "known_error": "In our tests on 61 crystals, our DFT code and VASP agreed within 0.05 eV on a centre and 1 point on a share nine times in ten, but another choice of orbitals often changes a share by 10 to 60% of itself, and typically moves a centre by 0.1 eV, or by 0.3 for an early metal's d and 0.7 for a metal's p."}, "notes": ["Our DFT code projects the states on free atoms' orbitals, made orthogonal by Löwdin's method, and our own script averages over energy, so counts and shares are approximate.", "A shell's centre is the mean energy of the middle 80% of its filled states, over all its element's atoms, and its marks are the means around their 10% and 90% points. Its count includes its share of the bonds, so a formally empty shell has one too.", "Energies are from the Fermi level, and states are counted down to −12 eV, or −17 for Rb 4p, Pu 6d, Zr 4d and Se 4p. A shell may have gaps between its marks, so its centre is a mean and needn't be a level. Weight in a distant band can pull a mark far out, and the centre too.", "In reality the 5f states of Pu are much changed by spin–orbit coupling and by correlation, which are left out, so their figures are only a rough guide.", "Densities of states are of both spins, and are converged to about 5%, except beside narrow peaks and in dips. Those at the Fermi level are averaged over about 0.1 eV, so beside a steep edge they take in its tail.", "The empty d shell of Rb isn't projected on, though those of Ca, Sr and Ba are. So the other atoms' figures take in part of that weight, and can read up to about a fifth higher than they would beside one of those three.", "The rest of the states lies in shells that aren't named, such as most elements' outer s, or in no orbital, as between the atoms. Most metals' empty p shells aren't projected on, so their neighbours' counts and shares take in part of that weight.", "The d shell of Pu is wide enough to take in part of the neighbours' states, so its weight in the filled states and at the Fermi level can be too high.", "These states are calculated without spin–orbit coupling, which would split Rb 4p and Se 4p.", "The remaining notes are on the crystal's structure and ground state.", "A partly filled 5f shell has several states in r²SCAN, and a calculation can end in one that is up to 0.1 eV per atom above the lowest, with another gap and another ranking of the magnetic orders. In our tests, r²SCAN's volumes for metals with moments on plutonium ran from 6% too small to 10% too large.", "The ground state's moments on plutonium are the spins alone, without the orbital moments that spin–orbit coupling brings. The real moments on plutonium, and their order, may be quite different, and in many such metals they vanish.", "DFT can miss strong correlation in the 5f bands of plutonium, so the real states at the Fermi level may be quite different.", "r²SCAN+rVV10 can give a metal moments that are too large, or that the real one lacks, and can choose the wrong order."], "caution": "The crystal's structure or ground state is in some doubt; see the notes after the results.", "structure": {"cell": {"a": 7.212, "b": 4.107, "c": 8.245, "beta": 106.59}, "sites": [["Rb", "1a", 0, 0, 0], ["Rb", "1e", 0.5, 0.5, 0], ["Pu", "1f", 0, 0.5, 0.5], ["Zr", "1g", 0.5, 0, 0.5], ["Se", "2m", 0.2516, 0, 0.6994], ["Se", "2n", 0.2852, 0.5, 0.3063]], "relaxed_in": "r²SCAN+rVV10", "starting_structure": "a calculated one from the Alexandria database"}, "values": {"filled_shells": {"Rb 4p": {"electrons_per_atom": 6.0, "centre_eV": -12.6, "lower_mark_eV": -13.2, "upper_mark_eV": -12.2}, "Pu 6d": {"electrons_per_atom": 2.0, "centre_eV": null, "lower_mark_eV": null, "upper_mark_eV": -2.5}, "Pu 5f": {"electrons_per_atom": 5.5, "centre_eV": -1.01, "lower_mark_eV": -2.2, "upper_mark_eV": -0.5}, "Zr 4d": {"electrons_per_atom": 2.7, "centre_eV": null, "lower_mark_eV": null, "upper_mark_eV": -0.3}, "Se 4p": {"electrons_per_atom": 4.8, "centre_eV": -3.67, "lower_mark_eV": -4.9, "upper_mark_eV": -2.6}}, "states_at_the_fermi_level_per_eV_per_atom": 0.43, "mean_states_per_eV_per_atom_in_ranges_from_the_fermi_level": {"−1.5 to 0 eV": 0.5, "−0.3 to 0 eV": 0.36, "0 to 0.3 eV": 0.52, "0 to 1.5 eV": 0.6}, "shares_at_the_fermi_level_percent": {"Pu 5f": 48, "Zr 4d": 34, "Pu 6d": 6, "Se 4p": 6, "the rest": 5}, "states_at_the_fermi_level_per_eV_per_atom_of_its_element": {"Pu 6d": 0.22, "Pu 5f": 1.68, "Zr 4d": 1.18, "Se 4p": 0.053}}, "ground_state": {"method": "r²SCAN+rVV10", "program": "our DFT code", "energy_above_hull_meV_per_atom": 28, "magnetic_order": "antiferromagnetic", "kind_of_order_is_decided_in_this_method": false}, "notes_on_the_results": {"notes": ["Part of Pu 6d lies far down, among the s bands, which pull its lower mark down to −13.9 eV, and can pull its centre too, which comes out at −5.56 eV, so neither is given as a value.", "Part of Zr 4d lies far down, among the s bands, which pull its lower mark down to −8.5 eV, and can pull its centre too, which comes out at −3.56 eV, so neither is given as a value.", "Within 1.5 eV of the Fermi level the density of states, per eV and atom and averaged over about 0.1 eV, is highest (0.92) at −0.75 eV. It stays above half of that from −0.88 to −0.53 eV. Within 1.5 eV of the Fermi level it is lowest (0.14) at −0.40 eV.", "The remaining notes are on the crystal's structure and ground state.", "The magnetic order is undecided, since the lowest states are too close to rank with confidence."]}, "run_times": {"this_property": ["Our DFT code, r²SCAN+rVV10 single point with density of states (16 atoms, 135 k-points, 720-point k-mesh for the density of states, spin-polarised): 25 min on 16 vCPUs (Intel Xeon)."]}}